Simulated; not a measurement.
{"formula": "SrAu2(SO4)4", "space_group": "Fddd", "property": "electric field gradients and quadrupole couplings", "method": {"name": "r²SCAN", "program": "dft", "known_error": "These runs use's own PAW data, which differ from the ground state's."}, "notes": ["The gradients are for atoms at rest. Vzz is the tensor's principal value of largest size. A coupling is the size of eQVzz/h, for the isotope's tabulated quadrupole moment Q (Stone, IAEA, INDC(NDS)-0833, 2021). A site's number counts its element's sites in the structure's order.", "Spin–orbit coupling is left out, which can move the gradients at and beside Au. In our tests it moved some heavy elements' by next to nothing, and Bi's in Bi₂Se₃ by over half.", "The remaining notes are on the crystal's structure and ground state.", "In our tests on compounds of Rh, Ir, Pd, Pt or Au with oxygen or a halogen, the gap in r²SCAN was typically 30 to 50% narrower than HSE06's, which may itself be too wide."], "caution": "Some of these results are doubtful; see the notes after them.", "values": {"sites": {"Sr": {"Vzz_1e21_V_per_m2": 2.96, "asymmetry": 0.08, "isotope": "87Sr", "quadrupole_coupling_size_MHz": 21.8, "highest_NQR_line_MHz": 3.64}, "Au": {"Vzz_1e21_V_per_m2": 7.55, "asymmetry": 0.45, "Vzz_axis": "at 85° to its shortest bond (to O)", "isotope": "197Au", "quadrupole_coupling_size_MHz": 99.9, "highest_NQR_line_MHz": 51.6}, "S": {"Vzz_1e21_V_per_m2": -4.63, "asymmetry": 0.78, "isotope": "33S", "quadrupole_coupling_size_MHz": 7.78, "highest_NQR_line_MHz": 4.26}, "O1": {"Vzz_1e21_V_per_m2": 15.1, "asymmetry": 0.86, "isotope": "17O", "quadrupole_coupling_size_MHz": 9.33, "highest_NQR_line_MHz": 2.53}, "O2": {"Vzz_1e21_V_per_m2": 12.3, "asymmetry": 0.1, "isotope": "17O", "quadrupole_coupling_size_MHz": 7.63, "highest_NQR_line_MHz": 2.28}, "O3": {"Vzz_1e21_V_per_m2": 15.0, "asymmetry": 0.91, "isotope": "17O", "quadrupole_coupling_size_MHz": 9.26, "highest_NQR_line_MHz": 2.48}, "O4": {"Vzz_1e21_V_per_m2": 12.3, "asymmetry": 0.07, "isotope": "17O", "quadrupole_coupling_size_MHz": 7.59, "highest_NQR_line_MHz": 2.28}}}, "structure": {"origin_choice": 2, "cell": {"a": 9.839, "b": 15.754, "c": 19.2}, "sites": [["Sr", "8a", 0.125, 0.125, 0.125], ["Au", "16d", 0.5, 0.5, 0.5], ["S", "32h", 0.0483, 0.3054, 0.9897], ["O", "32h", 0.0268, 0.3674, 0.7127], ["O", "32h", 0.0734, 0.0134, 0.2127], ["O", "32h", 0.0831, 0.0383, 0.6992], ["O", "32h", 0.1011, 0.3224, 0.3127]], "relaxed_in": "r²SCAN", "starting_structure": "a calculated one from the Materials Cloud three-dimensional crystals database, as copied in the data set Massive Atomic Diversity"}, "ground_state": {"method": "r²SCAN", "program": "dft", "energy_above_hull_meV_per_atom": 0, "magnetic_order": "none"}, "notes_on_the_results": {"notes": ["By Löwdin's projections in the DFT code, Au's d orbitals hold 8.99 electrons, and dxy + dx²−y² − (dxz + dyz)/2 − dz² is −0.72, with z along the axis of Vzz. These counts move charge from anions to cations, so they compare only between sites with like neighbours, and to about 0.03 electron. A positive imbalance makes Vzz more positive, but uneven p orbitals, which aren't counted, often outweigh it.", "The gradient at Au is less sure than the known error says. Those of linear gold(I) were 11 to 38% too small, and those of square-planar gold(III) up to 1.9 mm/s off, most of all where the measured one is near zero.", "Where the asymmetry is near 1, Vzz's sign and axis say little."]}, "run_times": {"this_property": ["r²SCAN single point with electric field gradients (46 atoms, 63 k-points): 64 s on 4 vCPUs (Intel Xeon).", "r²SCAN single point (46 atoms, 63 k-points): 26 s on 16 vCPUs (AMD EPYC).", "Together these used 11 vCPU-minutes."]}}